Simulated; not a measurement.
{"formula": "Ti2VO6", "space_group": "P4_2/mnm", "property": "orbital make-up of the electronic states", "method": {"name": "r²SCAN+U (U = 1.4 eV on Ti and 1 eV on V), with Löwdin's projections of the states", "program": "our DFT code", "known_error": "In our tests on eleven compounds of Cr to Ni, VASP's U, which acts on other orbitals than our DFT code's, gave the d states 1 to 9 points more of the valence edge, in one made the lowest empty state another band's, and moved the d states' centre up by up to 0.4 eV and the anion's p down by up to 0.6 in the five where those were compared, while another choice of orbitals often changes a share by 10 to 60% of itself."}, "notes": ["Our DFT code projects the states on free atoms' orbitals, made orthogonal by Löwdin's method, and our own script averages over energy, so counts and shares are approximate.", "A shell's centre is the mean energy of the middle 80% of its filled states, over all its element's atoms, and its marks are the means around their 10% and 90% points. Its count includes its share of the bonds, so a formally empty shell has one too.", "What a shell has below the lowest energy that is counted, as in the 2s bands of N, O and F, is left out, so its count can be short.", "Energies are from the valence-band top, and states are counted down to −12 eV. A shell may have gaps between its marks, so its centre is a mean and needn't be a level. Weight in a distant band can pull a mark far out, and the centre too.", "The U lowers the filled states of the shell that it acts on and raises the empty ones, so these figures depend on its size.", "The shares of the highest filled and the lowest empty state are means over any states that are degenerate with them. Those within 0.3 eV can differ, since a flatter band nearby can outweigh that state.", "The rest of the states lies in shells that aren't named, such as most elements' outer s, or in no orbital, as between the atoms. Most metals' empty p shells aren't projected on, so their neighbours' counts and shares take in part of that weight.", "The remaining notes are on the crystal's structure and ground state.", "r²SCAN+U can choose the wrong magnetic order, or give one to a crystal that really has none.", "A U can give moments to a compound with one d electron that really has none, as it does the metal SrVO₃, and VO₂, whose ions really pair."], "caution": "The crystal's structure or ground state is in some doubt; see the notes after the results.", "values": {"filled_shells": {"Ti 3d": {"electrons_per_atom": 1.8, "centre_eV": -4.27, "lower_mark_eV": -5.7, "upper_mark_eV": -2.1}, "V 3d": {"electrons_per_atom": 2.9, "centre_eV": -3.31, "lower_mark_eV": -5.7, "upper_mark_eV": -0.1}, "O 2p": {"electrons_per_atom": 4.9, "centre_eV": -3.46, "lower_mark_eV": -5.5, "upper_mark_eV": -1.5}}, "shares_within_0.3_eV_of_the_valence_band_top_percent": {"V 3d": 70, "O 2p": 24, "Ti 3d": 4, "the rest": 2}, "shares_within_0.3_eV_of_the_conduction_band_bottom_percent": {"V 3d": 68, "Ti 3d": 18, "O 2p": 12, "the rest": 1}, "shares_of_the_highest_filled_state_percent": {"V 3d": 68, "O 2p": 28, "Ti 3d": 2, "the rest": 2}, "shares_of_the_lowest_empty_state_percent": {"V 3d": 67, "Ti 3d": 22, "O 2p": 9, "the rest": 2}}, "structure": {"cell": {"a": 4.549, "c": 8.904}, "sites": [["Ti", "4e", 0, 0, 0.3308], ["V", "2a", 0, 0, 0], ["O", "4f", 0.2968, 0.2968, 0], ["O", "8j", 0.3043, 0.3043, 0.3332]], "relaxed_in": "r²SCAN+U (U = 1.4 eV on Ti and 1 eV on V)", "starting_structure": "a calculated one from the Alexandria database"}, "ground_state": {"method": "r²SCAN+U", "program": "our DFT code", "energy_above_hull_meV_per_atom": 19, "magnetic_order": "antiferromagnetic"}, "notes_on_the_results": {"notes": ["The remaining notes are on the crystal's structure and ground state.", "The electrons with a U may settle in several states, and this is the lowest that a search found in this cell."]}, "run_times": {"this_property": ["Our DFT code, r²SCAN+U single point with density of states (36 atoms, 54 k-points, 504-point k-mesh for the density of states, spin-polarised): 4.6 min on 16 vCPUs (AMD EPYC)."]}}